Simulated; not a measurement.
{"formula": "V2Mo2C3", "space_group": "C2/m", "property": "plasma frequency and Fermi velocity", "method": {"name": "r²SCAN", "program": "The DFT code and BoltzTraP2 26.3.1", "known_error": "In our tests on 28 metals, its plasma frequencies missed the measured ones by 13% in the median and were mostly too high, most of all in the magnets Fe and FeSn, at 1.7 and 2.6 times the measured."}, "notes": ["BoltzTraP2 interpolated the bands from 791 irreducible k-points. The sums over the Fermi surface are at 300 K, without spin–orbit coupling. The plasma frequency is Drude's, unscreened. All electrons are taken to have one mean free path λ, which isn't calculated. Correlations that make electrons heavier are left out."], "values": {"plasma_frequency_eV": 4.22, "rms_fermi_velocity_1e5_m_per_s": 3.79, "resistivity_times_mean_free_path_1e-16_ohm_m2": 11.4, "lowest_plasma_frequency_eV": 3.39, "highest_plasma_frequency_eV": 5.28, "resistivity_times_mean_free_path_along_best_axis_1e-16_ohm_m2": 7.59, "resistivity_times_mean_free_path_along_worst_axis_1e-16_ohm_m2": 16.3}, "structure": {"cell": {"a": 9.755, "b": 2.971, "c": 5.173, "beta": 99.17}, "sites": [["V", "4i", 0.3721, 0, 0.1112], ["Mo", "4i", 0.128, 0, 0.3694], ["C", "2a", 0, 0, 0], ["C", "4i", 0.25, 0, 0.7588]], "relaxed_in": "r²SCAN", "starting_structure": "a calculated one from the Alexandria database"}, "ground_state": {"method": "r²SCAN", "program": "dft", "energy_above_hull_meV_per_atom": 63, "magnetic_order": "none"}, "notes_on_the_results": {"notes": ["The plasma frequency is 5.28 eV along b, 3.74 at 16° from the normal to the ab plane and 3.39 at 16° from a, with a root mean square of 4.22. On their own k-mesh, these sums have 0.50 states per eV and atom at the Fermi level.", "The resistivity times λ is 7.59 × 10⁻¹⁶ Ω m² along b, 14.2 at 8° from [101] and 16.3 at 27° from [10−1], with a harmonic mean of 11.4."]}, "run_times": {"this_property": ["r²SCAN single point with band energies, 3 runs (7 atoms, 648 k-points): from 7 s (bands at 282 k-points) to 12 s (bands at 791 k-points) on 16 vCPUs (AMD EPYC), summing to 27 s.", "BoltzTraP2, band interpolation and Boltzmann transport, 2 runs (7 atoms, 5 bands): 4 s (282 irreducible k-points) and 5 s (791 irreducible k-points) on 4 vCPUs (Intel Xeon).", "Together these used 7.8 vCPU-minutes."]}}